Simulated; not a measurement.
{"formula": "Na3RhH6", "space_group": "Pnma", "property": "phonon spectrum", "method": {"name": "harmonic phonons by finite displacements in r²SCAN", "program": "The DFT code for the forces and phonopy 4.13 for the interpolation, with our own scripts for the force constants and sums", "known_error": "In our tests of r²SCAN on insulators without moments, the highest optical frequency at Γ, without any longitudinal shift, was typically 1.3% from the measured one (91 crystals) and the entropy at 298 K 1.2% (62), with nine in ten within about 6 and 4%, but one soft polar mode was 30% too low."}, "notes": ["The force constants are from frozen waves at 8 distinct wavevectors, on a superlattice that is at least 10 Å across.", "The LO–TO splitting is from Born charges and ε∞ found by perturbation theory with r²SCAN.", "The sums over the modes are given whether or not the crystal survives to each temperature, and leave out anharmonicity and thermal expansion.", "An instability between the calculated wavevectors could be missed, as could a weak one to a uniform strain.", "The Debye temperature is that of a Debye spectrum with the same mean frequency, and can lie far from the usual one, which rests on the sound waves.", "The dispersion's lines are in the reciprocal axes of the conventional cell, and run from Γ up to the wave that doubles the primitive cell. A point with * is interpolated, which is least sure for the lowest branches, and can make a real mode imaginary. At ζ = 0 the longitudinal modes have their shift for that direction. Only the lowest and the highest modes are listed, and … stands for the rest.", "Wavevectors q are in the reciprocal axes of the conventional cell.", "The remaining notes are on the crystal's structure and ground state.", "The gap in r²SCAN is typically 20 to 30% too narrow, by our tests."], "values": {"has_imaginary_modes": false, "highest_frequency_cm-1": 2007, "optical_frequencies_at_gamma_cm-1": [62, 64, 65, 68, 69, 71, 80, 82, 108, 109, 119, 121, 121, 122, 130, 134, 135, 136, 140, 143, 143, 148, 149, 160, 161, 161, 165, 165, 173, 176, 177, 177, 178, 179, 180, 180, 190, 191, 193, 194, 202, 211, 219, 227, 229, 245, 258, 262, 289, 428, 429, 434, 436, 438, 442, 443, 451, 710, 713, 716, 719, 738, 739, 741, 742, 747, 747, 748, 749, 793, 795, 799, 800, 824, 825, 827, 830, 835, 838, 842, 847, 850, 850, 851, 855, 914, 915, 915, 916, 980, 980, 981, 984, 1488, 1494, 1507, 1529, 1559, 1570, 1589, 1629, 1648, 1649, 1718, 1718, 1881, 1882, 1884, 1886, 1906, 1906, 1906, 1909, 2003, 2004, 2004, 2006], "frequencies_at_zone_boundary_cm-1": {"q = (1/2, 0, 0)": [38, 38, 42, 42, 68, 68, 69, 69, 74, 74, 101, 101, 108, 108, 119, 119, 130, 130, 136, 136, 139, 139, 140, 140, 146, 146, 157, 157, 162, 162, 164, 164, 176, 176, 179, 179, 181, 181, 188, 188, 196, 196, 211, 211, 228, 228, 229, 229, 250, 250, 278, 278, 427, 427, 436, 436, 439, 439, 448, 448, 711, 711, 718, 718, 738, 738, 741, 741, 747, 747, 748, 748, 795, 795, 800, 800, 825, 825, 828, 828, 835, 835, 844, 844, 850, 850, 853, 853, 915, 915, 915, 915, 980, 980, 982, 982, 1489, 1489, 1520, 1520, 1563, 1563, 1645, 1645, 1655, 1655, 1725, 1725, 1881, 1881, 1885, 1885, 1904, 1904, 1909, 1909, 2003, 2003, 2006, 2006], "q = (0, 0, 1/2)": [42, 42, 45, 45, 68, 68, 74, 74, 78, 78, 97, 97, 108, 108, 110, 110, 129, 129, 132, 132, 135, 135, 138, 138, 157, 157, 158, 158, 161, 161, 168, 168, 178, 178, 180, 180, 186, 186, 187, 187, 190, 190, 208, 208, 225, 225, 233, 233, 251, 251, 276, 276, 428, 428, 437, 437, 438, 438, 447, 447, 713, 713, 716, 716, 739, 739, 741, 741, 747, 747, 748, 748, 795, 795, 798, 798, 824, 824, 828, 828, 836, 836, 846, 846, 850, 850, 853, 853, 915, 915, 916, 916, 980, 980, 982, 982, 1491, 1491, 1519, 1519, 1564, 1564, 1611, 1611, 1686, 1686, 1732, 1732, 1881, 1881, 1885, 1885, 1906, 1906, 1908, 1908, 2004, 2004, 2005, 2005], "q = (1/2, 0, 1/2)": [46, 46, 60, 60, 61, 61, 65, 65, 84, 84, 105, 105, 108, 108, 119, 119, 121, 121, 129, 129, 137, 137, 137, 137, 144, 144, 158, 158, 166, 166, 166, 166, 177, 177, 179, 179, 181, 181, 186, 186, 195, 195, 207, 207, 230, 230, 234, 234, 254, 254, 274, 274, 427, 427, 438, 438, 439, 439, 446, 446, 712, 712, 717, 717, 740, 740, 740, 740, 747, 747, 748, 748, 796, 796, 797, 797, 825, 825, 827, 827, 836, 836, 845, 845, 850, 850, 853, 853, 915, 915, 916, 916, 980, 980, 981, 981, 1490, 1490, 1519, 1519, 1573, 1573, 1606, 1606, 1704, 1704, 1705, 1705, 1881, 1881, 1885, 1885, 1905, 1905, 1909, 1909, 2003, 2003, 2006, 2006], "q = (0, 1/2, 1/2)": [55, 55, 72, 72, 74, 74, 96, 96, 105, 105, 108, 108, 118, 118, 120, 120, 124, 124, 130, 130, 138, 138, 146, 146, 147, 147, 151, 151, 155, 155, 168, 168, 169, 169, 177, 177, 181, 181, 183, 183, 198, 198, 206, 206, 211, 211, 231, 231, 277, 277, 283, 283, 432, 432, 434, 434, 471, 471, 472, 472, 719, 719, 720, 720, 737, 737, 739, 739, 744, 744, 744, 744, 784, 784, 785, 785, 826, 826, 829, 829, 838, 838, 843, 843, 853, 853, 855, 855, 906, 906, 907, 907, 978, 978, 979, 979, 1497, 1497, 1498, 1498, 1590, 1590, 1598, 1598, 1673, 1673, 1690, 1690, 1896, 1896, 1897, 1897, 1901, 1901, 1902, 1902, 2002, 2002, 2003, 2003], "q = (0, 1/2, 0)": [57, 57, 70, 70, 84, 84, 87, 87, 104, 104, 107, 107, 113, 113, 127, 127, 128, 128, 140, 140, 140, 140, 144, 144, 145, 145, 152, 152, 155, 155, 162, 162, 171, 171, 177, 177, 178, 178, 180, 180, 195, 195, 196, 196, 226, 226, 230, 230, 276, 276, 284, 284, 433, 433, 434, 434, 471, 471, 472, 472, 719, 719, 720, 720, 737, 737, 739, 739, 743, 743, 745, 745, 784, 784, 785, 785, 827, 827, 827, 827, 839, 839, 842, 842, 853, 853, 856, 856, 906, 906, 907, 907, 978, 978, 979, 979, 1496, 1496, 1503, 1503, 1580, 1580, 1614, 1614, 1676, 1676, 1682, 1682, 1896, 1896, 1897, 1897, 1900, 1900, 1902, 1902, 2002, 2002, 2004, 2004], "q = (1/2, 1/2, 0)": [67, 67, 67, 67, 90, 90, 90, 90, 103, 103, 103, 103, 120, 120, 120, 120, 131, 131, 131, 131, 138, 138, 138, 138, 149, 149, 149, 149, 158, 158, 158, 158, 164, 164, 164, 164, 187, 187, 187, 187, 200, 200, 200, 200, 228, 228, 228, 228, 280, 280, 280, 280, 432, 432, 432, 432, 472, 472, 472, 472, 720, 720, 720, 720, 738, 738, 738, 738, 744, 744, 744, 744, 784, 784, 784, 784, 827, 827, 827, 827, 840, 840, 840, 840, 854, 854, 854, 854, 907, 907, 907, 907, 978, 978, 978, 978, 1498, 1498, 1498, 1498, 1592, 1592, 1592, 1592, 1681, 1681, 1681, 1681, 1898, 1898, 1898, 1898, 1900, 1900, 1900, 1900, 2003, 2003, 2003, 2003], "q = (1/2, 1/2, 1/2)": [67, 67, 67, 67, 89, 89, 89, 89, 101, 101, 101, 101, 119, 119, 119, 119, 130, 130, 130, 130, 138, 138, 138, 138, 150, 150, 150, 150, 158, 158, 158, 158, 170, 170, 170, 170, 182, 182, 182, 182, 205, 205, 205, 205, 225, 225, 225, 225, 280, 280, 280, 280, 432, 432, 432, 432, 471, 471, 471, 471, 720, 720, 720, 720, 738, 738, 738, 738, 744, 744, 744, 744, 784, 784, 784, 784, 827, 827, 827, 827, 840, 840, 840, 840, 854, 854, 854, 854, 907, 907, 907, 907, 978, 978, 978, 978, 1498, 1498, 1498, 1498, 1588, 1588, 1588, 1588, 1683, 1683, 1683, 1683, 1898, 1898, 1898, 1898, 1901, 1901, 1901, 1901, 2003, 2003, 2003, 2003]}, "dispersion_cm-1": {"(ζ, 0, 0)": {"ζ = 0": [0, 0, 0, 62, 64, 65, 68, 69, 74, 80, 82, 108, 109, 119, 121, 121, 122, "…", 1909, 2003, 2004, 2004, 2006], "ζ = 1/4*": [20, 23, 41, 53, 58, 67, 68, 69, 79, 80, 82, 108, 109, 116, 117, "…", 1910, 2003, 2003, 2004, 2007], "ζ = 1/2": [38, 38, 42, 42, 68, 68, 69, 69, 75, 75, 101, 101, 108, 108, 119, 119, 130, 130, 136, 136, 139, 139, 140, 140, 146, 146, 157, 157, 162, 162, "…", 1885, 1885, 1904, 1904, 1909, 1909, 2003, 2003, 2006, 2006]}, "(0, ζ, 0)": {"ζ = 0": [0, 0, 0, 62, 64, 65, 68, 69, 71, 80, 82, 108, 115, 119, 121, 121, 122, "…", 1909, 2003, 2004, 2004, 2006], "ζ = 1/4*": [37, 44, 58, 69, 73, 75, 76, 89, 92, 93, 95, 108, 111, 111, 117, "…", 1912, 1917, 2002, 2003, 2003, 2005], "ζ = 1/2": [57, 57, 70, 70, 84, 84, 87, 87, 104, 104, 107, 107, 113, 113, 127, 127, 128, 128, 140, 140, 140, 140, 144, 144, 145, 145, 152, 152, 155, 155, "…", 1897, 1897, 1900, 1900, 1902, 1902, 2002, 2002, 2004, 2004]}, "(0, 0, ζ)": {"ζ = 0": [0, 0, 0, 62, 64, 65, 69, 69, 71, 80, 82, 108, 109, 120, 121, 121, 122, "…", 1909, 2003, 2004, 2004, 2006], "ζ = 1/4*": [22, 24, 41, 58, 60, 65, 69, 69, 75, 81, 91, 107, 108, 109, 114, "…", 1909, 2003, 2003, 2005, 2006], "ζ = 1/2": [42, 42, 45, 45, 67, 67, 74, 74, 78, 78, 97, 97, 108, 108, 110, 110, 129, 129, 132, 132, 135, 135, 138, 138, 157, 157, 158, 158, 161, 161, "…", 1885, 1885, 1906, 1906, 1908, 1908, 2003, 2003, 2005, 2005]}}, "density_of_states": {"bin_width_cm-1": 200, "percent_of_modes": [35, 8, 7, 13, 17, 0, 0, 6, 4, 7, 3]}, "mean_frequency_cm-1": 695, "mean_frequency_by_element_cm-1": {"Na": 158, "Rh": 158, "H": 1054}, "debye_temperature_of_the_mean_frequency_K": 1334, "widest_gap_cm-1": 504, "branch_groups": [{"branches": 48, "range_cm-1": [0, 234], "kinetic_energy_percent": {"Na": 74, "Rh": 24}}, {"branches": 4, "range_cm-1": [245, 290], "kinetic_energy_percent": {"H": 89}}, {"branches": 8, "range_cm-1": [427, 472], "kinetic_energy_percent": {"H": 97}}, {"branches": 4, "range_cm-1": [710, 720], "kinetic_energy_percent": {"H": 99}}, {"branches": 8, "range_cm-1": [737, 749], "kinetic_energy_percent": {"H": 100}}, {"branches": 4, "range_cm-1": [783, 800], "kinetic_energy_percent": {"H": 99}}, {"branches": 12, "range_cm-1": [824, 856], "kinetic_energy_percent": {"H": 99}}, {"branches": 4, "range_cm-1": [906, 916], "kinetic_energy_percent": {"H": 99}}, {"branches": 4, "range_cm-1": [978, 984], "kinetic_energy_percent": {"H": 99}}, {"branches": 12, "range_cm-1": [1488, 1739], "kinetic_energy_percent": {"H": 98}}, {"branches": 8, "range_cm-1": [1879, 1918], "kinetic_energy_percent": {"H": 100}}, {"branches": 4, "range_cm-1": [2002, 2007], "kinetic_energy_percent": {"H": 100}}], "zero_point_energy_meV_per_atom": 129.3, "vibrational_free_energy_meV_per_atom": {"50 K": 129, "100 K": 127, "200 K": 118, "298 K": 104, "600 K": 32, "1000 K": -108}, "vibrational_entropy_J_per_K_mol_atoms": {"50 K": 1.6, "100 K": 5.3, "200 K": 11.8, "298 K": 16.7, "600 K": 28.2, "1000 K": 38.8}, "isochoric_heat_capacity_J_per_K_mol_atoms": {"50 K": 3.4, "100 K": 7.4, "200 K": 11.2, "298 K": 13.9, "600 K": 19.0, "1000 K": 22.0}, "isochoric_specific_heat_at_298_K_J_per_g_K": 0.779, "mean_on_site_force_constant_N_per_m": {"Na": 40, "Rh": 462, "H": 83}, "rms_displacement_along_one_axis_at_298_K_Å": {"Na": 0.15, "Rh": 0.099, "H": 0.195}, "rms_displacement_along_one_axis_at_0_K_Å": {"Na": 0.074, "Rh": 0.041, "H": 0.152}, "rms_displacement_by_axis_at_298_K_Å": {"Na": {"a": 0.158, "b": 0.148, "c": 0.143}, "Rh": {"a": 0.1, "b": 0.1, "c": 0.097}, "H": {"a": 0.185, "b": 0.206, "c": 0.194}}}, "structure": {"cell": {"a": 9.262, "b": 5.199, "c": 9.531}, "sites": [["Na", "4c", 0.0448, 0.25, 0.1272], ["Na", "4c", 0.2183, 0.25, 0.7505], ["Na", "4c", 0.397, 0.25, 0.0326], ["Rh", "4c", 0.2215, 0.25, 0.3996], ["H", "4c", 0.1263, 0.25, 0.545], ["H", "4c", 0.3118, 0.25, 0.25], ["H", "8d", 0.1093, 0.0308, 0.3372], ["H", "8d", 0.1694, 0.5225, 0.9635]], "relaxed_in": "r²SCAN", "starting_structure": "a calculated one from the Materials Project"}, "ground_state": {"method": "r²SCAN", "program": "dft", "energy_above_hull_meV_per_atom": 0, "magnetic_order": "none"}, "notes_on_the_results": {"notes": ["The optical frequencies at Γ are without the shift of the longitudinal modes, which takes none above the highest.", "The zone's boundary is listed only where a wave doubles the cell. The softest mode there has 64% of its kinetic energy on Rh and 32% on Na, and moves the atoms mostly along b. H moves furthest."]}, "run_times": {"this_property": ["r²SCAN single point (40 atoms, 32 k-points): 25 s on 4 vCPUs (AMD EPYC).", "r²SCAN single point, 150 runs: from 10 s (40 atoms, 32 k-points) to 35 s (80 atoms, 16 k-points) on 16 vCPUs (AMD EPYC), summing to 55 min.", "r²SCAN DFPT permittivity and Born charges with their ground state (40 atoms, 24 k-points, further k-points of its own for the field's response): 23 s on 16 vCPUs (AMD EPYC).", "phonopy, phonon spectrum and thermal properties from given force constants (40 atoms): 8 s on 4 vCPUs (AMD EPYC).", "phonopy, phonon density of states from given force constants (40 atoms): 3 s on 4 vCPUs (AMD EPYC).", "phonopy, phonon dispersion from given force constants (40 atoms): 2 s on 4 vCPUs (AMD EPYC).", "Together these used 15 vCPU-hours."]}}